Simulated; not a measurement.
{"formula": "TiTaRh2", "space_group": "P4/mmm", "property": "optical response and colour of a metal", "method": {"name": "r²SCAN", "program": "dft", "known_error": "In our tests on 21 metals, its reflectance near 633 nm missed the measured one by 4 percentage points in the median, but by 19 to 28 in copper, TiN and AuAl₂, and in an earlier test by 38 in VN."}, "notes": ["The spectrum is that of independent particles, without local fields or spin–orbit coupling. The free electrons' damping isn't calculated, but taken as 0.1 eV. The transitions between bands are smeared by 0.1 eV, and their lifetimes, which would smooth peaks and dips, are left out.", "A reflectance is a flat surface's at normal incidence, and the colour is that of its mirror reflection in daylight. They and ε are means over polarisations. The film is free-standing and has that mean ε, and the sunlight is AM1.5G. The sphere is far smaller than the wavelength, and a value for a range is a mean over photon energy.", "These are the figures of the magnetic order that is given, and can change much with that order. The plasma energy and colour can be far off if the moments are false.", "The lowest plasmon is taken as the first energy at which ε₁ rises through zero with an ε₂ under 2, or under 5 if that zero is sharp. The strongest peak of energy loss can lie far higher. Over 8 eV ε₁ often grazes zero, so the plasmon can be many eV wide, and another zero could have counted. Its energy hasn't been tested against measurement."], "caution": "The crystal's structure or ground state is in some doubt; see the notes after the results.", "values": {"unscreened_plasma_energy_of_free_electrons_eV": 5.6, "least_unscreened_plasma_energy_over_polarisations_eV": 4.83, "polarisation_of_plasmon_and_onset": "along c", "lowest_plasmon_eV": 10.26, "interband_onset_eV": null, "reflectance_percent": {"450 nm": 53, "550 nm": 55, "633 nm": 53, "650 nm": 52}, "permittivity_at_633_nm": {"ε1": 4.1, "ε2": 24}, "interband_ε2": {"0.5 eV": 74, "0.75 eV": 31, "1 eV": 21, "1.25 eV": 23, "1.5 eV": 24, "2 eV": 24, "3 eV": 21, "5 eV": 16}, "colour_CIELAB": {"L*": 79, "a*": -2, "b*": 1, "C*": 2}, "sunlight_absorbed_by_an_opaque_piece_percent": 39, "daylight_through_a_10_nm_film_percent": 18, "width_of_hyperbolic_range_eV": 0.0, "absorption_of_a_small_sphere_in_water_um2_per_um3": {"400 to 700 nm": 11, "700 to 1350 nm": 5.7}, "mean_interband_ε2_from_800_to_2500_nm": 30}, "structure": {"cell": {"a": 4.086, "c": 3.647}, "sites": [["Ti", "1a", 0, 0, 0], ["Ta", "1c", 0.5, 0.5, 0], ["Rh", "2e", 0, 0.5, 0.5]], "relaxed_in": "r²SCAN", "starting_structure": "a calculated one from the Alexandria database"}, "ground_state": {"method": "r²SCAN", "program": "dft", "energy_above_hull_meV_per_atom": 78, "magnetic_order": "antiferromagnetic"}, "notes_on_the_results": {"notes": ["The free electrons' plasma energy is 5.60 eV (5.0 across c and 6.6 along c). The plasmon is given for light polarised along c, where the crystal conducts best. That polarisation's ε₁ first rises through zero at 1.69 eV, but with an ε₂ of 14 that is too damped to count as a plasmon. The lowest zero that is sharp, or has little loss, is the plasmon at 10.26 eV.", "Up to 8 eV, the mean ε₂ of the transitions between bands has a local peak of 18 at 4.4 eV. For light polarised along c, the ε₂ of the transitions between bands is already over 1 at 0.3 eV, the lowest energy that is looked at, so no onset is given. A clear window, in which it stays under 1 just above the plasmon, is looked for only where the plasmon lies under 5 eV.", "At 633 nm, by axis, ε is 3.9 + 29i across c and 4.5 + 14i along c. Depending on the polarisation, it reflects 58% across c and 43% along c, a contrast of 15 points.", "The absorption of a small sphere of it in water has no strong, clear peak between 0.5 and 5 eV, but rises to 37 μm² per μm³ by 5 eV. The sphere's plasmon needs ε₁ near −3.5 and a small ε₂.", "From 2.93 eV to 4.50 eV, ε₁ is negative for one polarisation and positive for another, and that is the widest of several such stretches. But to count as hyperbolic it has to be larger in size than ε₂ in both, and no such range is 0.05 eV wide. Within that stretch it comes nearest at 3.52 eV, where ε is −5.8 + 16i across c and 5.4 + 14i along c.", "The remaining notes are on the crystal's structure and ground state.", "Another structure of this formula, one from Alexandria in space group P4/mmm too but with its atoms arranged differently, lies 64 meV per atom below the crystal.", "DFT often gives a metal weak moments that the real one lacks, so this one's may not be real."]}, "run_times": {"this_property": ["r²SCAN single point with independent-particle optics (8 atoms, 1,728 k-points, 140 bands, k·p interpolation between the k-points, spin-polarised): 3.1 min on 16 vCPUs (Intel Xeon)."]}}